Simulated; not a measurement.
{"formula": "VCrMn", "space_group": "P4mm", "property": "plasma frequency and Fermi velocity", "method": {"name": "r²SCAN", "program": "The DFT code and BoltzTraP2 26.3.1", "known_error": "In our tests on 28 metals, its plasma frequencies missed the measured ones by 13% in the median and were mostly too high, most of all in the magnets Fe and FeSn, at 1.7 and 2.6 times the measured."}, "notes": ["BoltzTraP2 interpolated the bands from 576 irreducible k-points. The sums over the Fermi surface are at 300 K, without spin–orbit coupling. The plasma frequency is Drude's, unscreened. All electrons are taken to have one mean free path λ, which isn't calculated. Correlations that make electrons heavier are left out.", "These are the figures of the magnetic order that is given, and can change much with that order.", "The remaining notes are on the crystal's structure and ground state.", "r²SCAN puts the magnetic metals Cr, Fe and Co too low in energy beside many of their compounds, so one that has been made can seem unstable, most of all where that element is among its competing phases.", "r²SCAN can give a metal moments that are too large, or that the real one lacks, and can choose the wrong order.", "r²SCAN's large moments on V or Cr made several metals' volumes over 5% too large in our tests."], "values": {"plasma_frequency_eV": 3.24, "rms_fermi_velocity_1e5_m_per_s": 3.32, "resistivity_times_mean_free_path_1e-16_ohm_m2": 19.6, "lowest_plasma_frequency_eV": 2.65, "highest_plasma_frequency_eV": 3.5, "resistivity_times_mean_free_path_along_best_axis_1e-16_ohm_m2": 16.8, "resistivity_times_mean_free_path_along_worst_axis_1e-16_ohm_m2": 29.1, "spin_polarisation_of_current_percent": 39}, "structure": {"cell": {"a": 2.983, "c": 8.891}, "sites": [["V", "1a", 0, 0, 0], ["V", "1a", 0, 0, 0.3339], ["Cr", "1a", 0, 0, 0.6642], ["Cr", "1b", 0.5, 0.5, 0.4999], ["Mn", "1b", 0.5, 0.5, 0.1676], ["Mn", "1b", 0.5, 0.5, 0.8355]], "relaxed_in": "r²SCAN", "starting_structure": "a calculated one from the Alexandria database"}, "ground_state": {"method": "r²SCAN", "program": "dft", "energy_above_hull_meV_per_atom": 27, "magnetic_order": "ferrimagnetic"}, "notes_on_the_results": {"notes": ["The plasma frequency is 3.50 eV in the ab plane and 2.65 along c, with a root mean square of 3.24.", "The resistivity times λ is 16.8 × 10⁻¹⁶ Ω m² in the ab plane and 29.1 along c, with a harmonic mean of 19.6.", "The mean plasma frequency is 2.71 eV for the majority spin and 1.78 eV for the minority spin, which add in squares. In these sums the two spins have 0.17 and 0.31 states per eV and atom, with root-mean-square velocities of 4.63 and 2.28 × 10⁵ m/s. With one relaxation time, the current's spin polarisation is 39%, in favour of the majority spin."]}, "run_times": {"this_property": ["r²SCAN single point with band energies (6 atoms, 1,152 k-points, bands at 105 k-points, spin-polarised): 47 s on 4 vCPUs (AMD EPYC).", "r²SCAN single point with band energies, 4 runs (6 atoms, 1,152 k-points, spin-polarised): from 20 s (bands at 234 k-points) to 25 s (bands at 320 k-points) on 16 vCPUs (AMD EPYC), summing to 92 s.", "BoltzTraP2, band interpolation and Boltzmann transport, 3 runs (6 atoms): from 11 s (10 bands, 105 irreducible k-points) to 17 s (11 bands, 576 irreducible k-points) on 4 vCPUs (AMD EPYC), summing to 42 s.", "Together these used 30 vCPU-minutes."]}}